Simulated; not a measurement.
{"formula": "Ag3MnSc3S8", "space_group": "R-3m", "property": "magnetic ordering temperature, exchange couplings and magnons", "method": {"name": "r²SCAN fit to collinear orders' energies, with a classical Monte Carlo", "program": "The DFT code and UppASD 6.0.2", "known_error": "On insulators in our tests, it came within a quarter of the measured ordering temperature for 8 of 17, and was mostly too high."}, "notes": ["The couplings are from the energies of collinear orders, with the relaxed crystal held. 6 runs were made, in cells of up to 30 atoms. The k-meshes have 32 to 36 points.", "The Curie–Weiss temperature is much rougher than an ordering temperature, and can have the wrong sign where couplings compete.", "With the same couplings, quantum spins S would have mean-field and Curie–Weiss temperatures (S + 1)/S times as large as these classical ones.", "For Cr, Mn, Fe and Ni, r²SCAN's couplings are about 1.2 to 2.2 times too strong (judging by Alaei et al., arXiv:2504.15764). Classical spins order too low, which partly hides that in the temperature.", "The remaining notes are on the crystal's structure and ground state.", "r²SCAN can choose the wrong magnetic order, or give one to a crystal that really has none."], "caution": "Some of these results are doubtful; see the notes after them.", "structure": {"cell": {"a": 7.359, "c": 19.335}, "sites": [["Ag", "9d", 0.5, 0, 0.5], ["Mn", "3a", 0, 0, 0], ["Sc", "9e", 0.5, 0, 0], ["S", "6c", 0, 0, 0.2596], ["S", "18h", 0.1547, 0.8453, 0.071]], "relaxed_in": "r²SCAN", "starting_structure": "a calculated one from the Alexandria database"}, "values": {"neel_temperature_K": null}, "ground_state": {"method": "r²SCAN", "program": "dft", "energy_above_hull_meV_per_atom": 54, "magnetic_order": "antiferromagnetic"}, "notes_on_the_results": {"notes": ["The fit is too poor for any of the figures below to be given as a value. Such a misfit comes from couplings of more than two spins, from orbitals that are filled differently in different orders, or from longer couplings than could be fitted.", "They are fitted to E = −Σ J e·e over pairs of unit vectors, so a positive J favours parallel spins. There are 2 couplings, out to 7.7 Å, which take in those of longer bonds. Of the couplings, 1 is too small to tell from none, and taken as none. The fit misses the energies by 0.81 meV per spin, where those energies span 8.2 meV per spin. The spins are Mn 3.0 μB, by the orders' net moments.", "The chief couplings in meV, each with the first atom's number of such neighbours and how their spins lie: Mn–Mn −1.26 (6 at 7.72 Å, opposed).", "All of one atom's couplings add up to: Mn +7.53 meV. In such a sum each counts as positive where it favours this order. In the model, parallel spins lie 7.5 meV per spin above this order, with the structure held.", "In the model this order is stable against every small turn, so no spiral, canting or other order lies lower.", "In a classical Monte Carlo (UppASD) it orders at 21 K, against 29 K in mean field. The Curie–Weiss temperature is −29 K for these classical spins.", "Magnons, by UppASD's linear spin-wave theory without anisotropy: their band is 5.0 meV wide, and long waves travel at 4.9 km/s in the fastest direction and 2.3 in the slowest.", "The remaining notes are on the crystal's structure and ground state.", "Without a U, the gap in r²SCAN of a compound with moments on an open d shell can be several times too narrow."]}, "run_times": {"this_property": ["r²SCAN single point, 6 runs (30 atoms, spin-polarised): from 7 s to 22 s (both of those: 32 k-points) on 16 vCPUs (AMD EPYC), summing to 96 s.", "UppASD, classical Heisenberg Monte Carlo temperature scan with the model's ground state and spin waves (2 spins and 6 couplings per cell, supercells of some thousands of spins): 34 s on 16 vCPUs (AMD EPYC).", "Together these used 35 vCPU-minutes."]}}